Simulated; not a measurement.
{"material": "amorphous As₅₁Sb₉S₄₀", "family": "chalcogenide glasses", "design": {"Ge": 0, "As": 51, "Sb": 9, "Si": 0, "Ga": 0, "chalcogens": {"S": 100}}, "nominal_atomic_percent": {"As": 51, "Sb": 9, "S": 40.0}, "method": "A learned potential (a NEP fitted to r²SCAN-D3) cooled 16 melts of about 400 atoms from 1400 K at 0.5 K/ps in LAMMPS. The melts were cooled under 0.1 GPa, which was then released. The densities and neighbours are the potential's, at 300 K, over the 16 that stayed amorphous. The mean coordination counts an atom's neighbours, which lie within 1.18 times the sum of the covalent radii. The neighbours are counted in the same way. The rest are means over small cells, which the potential quenched faster. r²SCAN-D3 in the DFT code relaxed the atoms without spin, in a cell whose volume the potential had set, and HSE06 was run on the result. A gap lies between a cell's highest filled and lowest empty levels at Γ. The gap without tail states leaves about four orbitals per hundred atoms out of each band. The formation energy is from the elements' crystals, with no correction. The quench is many orders of magnitude faster than any real melt's, and the glass has no hydrogen or pores, so a deposited film may be denser or lighter. This composition may crystallise or unmix when it is really melted. In tests r²SCAN-D3 lowered the potential's resting cells by 20 to 75 meV/atom, so the potential's structures are approximate. No glass with Sb and without Ge was compared with measurements. In such selenides this potential has given Sb four Se at 2.72 Å, where measured Ge–Ga–Sb–Se glasses have three at 2.58 Å, so this network may be its artefact.", "check_against_measurements": {"summary": "This method's density was compared with 44 bulk chalcogenide glasses. It was 5% low on average and 12% low at worst, and a change between any two was off by 4.4% (root mean square). Between like glasses of one series it did no better than keeping the volume of an atom constant. The error follows the composition, for a reason that is unchecked. Ge–As–Se glasses with at most 25% Ge and at least 60% Se were 6 to 10% too light and GeS₂ 12%, while selenides with 33 to 40% Ge were within 2%, glasses with Ga within about 3%, and tellurides 0 to 5% too light. The number density is the same quantity over the known mean mass, so it has the same errors. No deposited film was compared, and nor was any gap, formation energy or coordination number.", "properties": {"density": {"bar": "met", "least_change_taken_as_resolved": "13%"}, "number density": {"bar": "met", "least_change_taken_as_resolved": "13%"}}}, "density_g_per_cm3": {"mean": 3.693, "standard_error": 0.009}, "atoms_per_nm3": {"mean": 35.878, "standard_error": 0.09}, "mean_coordination": {"mean": 2.61, "standard_error": 0.003}, "formation_energy_ev_per_atom": {"mean": -0.023, "standard_error": 0.004}, "r2scan_gap_ev": {"mean": 0.881, "standard_error": 0.154}, "r2scan_gap_without_tail_states_ev": {"mean": 1.704, "standard_error": 0.024}, "hse06_gap_ev": {"mean": 1.237, "standard_error": 0.198}, "hse06_gap_without_tail_states_ev": {"mean": 2.169, "standard_error": 0.026}, "each_glass_density_g_per_cm3": [3.683, 3.677, 3.67, 3.638, 3.718, 3.673, 3.635, 3.771, 3.711, 3.743, 3.669, 3.692, 3.673, 3.735, 3.691, 3.714], "neighbours": {"As": {"As": {"number": 1.894, "distance_angstrom": 2.513}, "Sb": {"number": 0.044, "distance_angstrom": 2.743}, "S": {"number": 1.073, "distance_angstrom": 2.278}}, "Sb": {"As": {"number": 0.25, "distance_angstrom": 2.743}, "Sb": {"number": 0.003, "distance_angstrom": 2.876}, "S": {"number": 2.804, "distance_angstrom": 2.504}}, "S": {"As": {"number": 1.368, "distance_angstrom": 2.278}, "Sb": {"number": 0.631, "distance_angstrom": 2.504}}}, "small_cells": {"asked": 6, "relaxed": 6, "with_hse06": 6, "whose_relaxation_ended_early": 0, "with_crystalline_order": 0}, "run_times": ["a learned potential's quench at 0.5 K/ps in LAMMPS, 4 melts to a run, 4 runs (400 atoms): 4,849 to 6,489 s each on 4 vCPUs (AMD EPYC, Intel Xeon).", "a learned potential's quench of 6 small cells in LAMMPS (80 atoms): 263 s on 4 vCPUs (AMD EPYC).", "r²SCAN-D3 relaxation, 6 runs (80 atoms): 109 to 241 s each on 16 vCPUs (AMD EPYC, Intel Xeon).", "r²SCAN-D3 single point, 6 runs (80 atoms): 8 to 30 s each on 16 vCPUs (AMD EPYC, Intel Xeon).", "HSE06 single point, 6 runs (80 atoms): 31 to 99 s each on 16 vCPUs (Intel Xeon)."]}